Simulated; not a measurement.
{"formula": "Sr2NiPtN", "space_group": "P4/mmm", "property": "orbital make-up of the electronic states", "method": {"name": "r²SCAN, with Löwdin's projections of the states", "program": "our DFT code", "known_error": "In our tests on 61 crystals, our DFT code and VASP agreed within 0.05 eV on a centre and 1 point on a share nine times in ten, but another choice of orbitals often changes a share by 10 to 60% of itself, and typically moves a centre by 0.1 eV, or by 0.3 for an early metal's d and 0.7 for a metal's p."}, "notes": ["Our DFT code projects the states on free atoms' orbitals, made orthogonal by Löwdin's method, and our own script averages over energy, so counts and shares are approximate.", "A shell's centre is the mean energy of the middle 80% of its filled states, over all its element's atoms, and its marks are the means around their 10% and 90% points. Its count includes its share of the bonds, so a formally empty shell has one too.", "What a shell has below the lowest energy that is counted, as in the 2s bands of N, O and F, is left out, so its count can be short.", "Energies are from the Fermi level, and states are counted down to −12 eV. A shell may have gaps between its marks, so its centre is a mean and needn't be a level. Weight in a distant band can pull a mark far out, and the centre too.", "Densities of states are of both spins, and are converged to about 5%, except beside narrow peaks and in dips. Those at the Fermi level are averaged over about 0.1 eV, so beside a steep edge they take in its tail.", "The rest of the states lies in shells that aren't named, such as most elements' outer s, or in no orbital, as between the atoms. Most metals' empty p shells aren't projected on, so their neighbours' counts and shares take in part of that weight.", "The empty d shell of Sr is projected on for the shares, and not for the counts.", "The d shell of Sr is wide enough to take in part of the neighbours' states, so its weight at the Fermi level can be too high.", "These states are calculated without spin–orbit coupling, which would split Pt 5d."], "values": {"filled_shells": {"Ni 3d": {"electrons_per_atom": 8.7, "centre_eV": -2.22, "lower_mark_eV": -4.6, "upper_mark_eV": -1.1}, "Pt 5d": {"electrons_per_atom": 9.6, "centre_eV": -2.19, "lower_mark_eV": -2.8, "upper_mark_eV": -1.5}, "N 2p": {"electrons_per_atom": 4.5, "centre_eV": -3.95, "lower_mark_eV": -6.0, "upper_mark_eV": -1.2}}, "states_at_the_fermi_level_per_eV_per_atom": 0.33, "mean_states_per_eV_per_atom_in_ranges_from_the_fermi_level": {"−1.5 to 0 eV": 0.52, "−0.3 to 0 eV": 0.3, "0 to 0.3 eV": 0.42, "0 to 1.5 eV": 0.4}, "shares_at_the_fermi_level_percent": {"Ni 3d": 41, "N 2p": 25, "Sr 4d": 24, "Pt 5d": 3, "the rest": 7}, "states_at_the_fermi_level_per_eV_per_atom_of_its_element": {"Sr 4d": 0.2, "Ni 3d": 0.68, "Pt 5d": 0.046, "N 2p": 0.41}}, "structure": {"cell": {"a": 5.32, "c": 3.53}, "sites": [["Sr", "2e", 0, 0.5, 0.5], ["Ni", "1a", 0, 0, 0], ["Pt", "1c", 0.5, 0.5, 0], ["N", "1b", 0, 0, 0.5]], "relaxed_in": "r²SCAN", "starting_structure": "a calculated one from the Alexandria database"}, "ground_state": {"method": "r²SCAN", "program": "our DFT code", "energy_above_hull_meV_per_atom": 57, "magnetic_order": "none"}, "notes_on_the_results": {"notes": ["Within 1.5 eV of the Fermi level the density of states, per eV and atom and averaged over about 0.1 eV, is highest (1.24) at −1.45 eV. Within 1.5 eV of the Fermi level it is lowest (0.25) at +0.60 eV."]}, "run_times": {"this_property": ["Our DFT code, r²SCAN single point with density of states, 2 runs (5 atoms, 490 k-points, 3,211-point k-mesh for the density of states): 24 to 28 s each on 4 vCPUs (AMD EPYC).", "Of these, the runs added for the analysis of the shells (methods run: r²SCAN) used 96 vCPU-seconds.", "Of these, the runs added for the analysis of the Fermi level (methods run: r²SCAN) used 1.9 vCPU-minutes.", "A calculation may also rest on runs that weren't added for it."]}}